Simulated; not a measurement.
{"formula": "SrCaS2", "space_group": "R-3m", "property": "band gap", "method": {"name": "HSE06, without phonons or spin–orbit coupling, but for the values that name the coupling", "program": "dft", "known_error": "In our tests on 150 semiconductors to which it gave 1 to 4 eV, HSE06 missed the measured gap by 0.3 eV on average, and was up to about 1 eV too narrow in ionic ones."}, "notes": ["Coordinates of k are in the reciprocal axes of the conventional cell."], "values": {"band_gap_eV": 3.38, "gap_type": "indirect", "valence_top_at": "Γ", "conduction_bottom_at": "zone-boundary point k = (0, 0.5, 1)", "least_direct_gap_eV": 4.09, "least_direct_gap_at": "zone-boundary point k = (0, 0.5, 1)", "band_gap_with_spin_orbit_eV": 3.35}, "structure": {"cell": {"a": 4.133, "c": 20.271}, "sites": [["Sr", "3a", 0, 0, 0], ["Ca", "3b", 0, 0, 0.5], ["S", "6c", 0, 0, 0.2455]], "relaxed_in": "r²SCAN+rVV10", "starting_structure": "a calculated one from the Alexandria database"}, "ground_state": {"method": "r²SCAN+rVV10", "program": "dft", "energy_above_hull_meV_per_atom": 13, "band_gap_eV": 2.76, "magnetic_order": "none"}, "notes_on_the_results": {"notes": ["The gap with spin–orbit coupling is HSE06's, less the 0.03 eV that the coupling takes from the gap in r²SCAN on this structure."]}, "run_times": {"this_property": ["HSE06 single point (4 atoms, 108 k-points): 7 s on 16 vCPUs (AMD EPYC).", "r²SCAN single point, 2 runs (4 atoms): 5 s (108 k-points) and 8 s (392 k-points) on 4 vCPUs (AMD EPYC).", "r²SCAN single point with band energies, 2 runs (4 atoms, 108 k-points): 7 s (bands at 68 k-points) and 7 s (bands at 8 k-points) on 4 vCPUs (AMD EPYC).", "r²SCAN+SOC single point with band energies (4 atoms, 108 k-points, with a search for the band edges over many further k-points): 6 s on 16 vCPUs (AMD EPYC).", "Together these used 5.3 vCPU-minutes.", "Of these, the runs added for a study of the band edges with spin–orbit coupling (methods run: r²SCAN, r²SCAN+SOC) used 3.4 vCPU-minutes.", "A calculation may also rest on runs that weren't added for it."]}}